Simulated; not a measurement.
{"formula": "NbVO4", "space_group": "P2_1/c", "property": "Bader charges", "method": {"name": "r²SCAN+U (U = 1 eV on V), with Bader's analysis of the density", "program": "our DFT code", "known_error": "In our tests on over 100 crystals, our DFT code's and VASP's mean charges of an element differed by 0.01 e in the median, and by about 0.3 e at most, in perchlorates, where our DFT code's match a calculation with all the electrons."}, "notes": ["Sites are numbered by element in the order of the structure's list, and are given only where an element's atoms differ by 0.05 e or more.", "A Bader charge is not an oxidation state: in a salt it's usually smaller, and in an alloy it also counts how the atoms share the space.", "Our own script averages the atoms' charges, and gives any maximum of the density on a bond between two like atoms of a non-metal or metalloid to those atoms.", "The remaining notes are on the crystal's structure and ground state.", "In our tests on oxides, the gap in r²SCAN with a U missed measured ones by 0.5 eV on average, and was about as often too wide as too narrow.", "r²SCAN+U can choose the wrong magnetic order, or give one to a crystal that really has none."], "caution": "The crystal's structure or ground state is in some doubt; see the notes after the results.", "values": {"mean_charges_e": {"Nb": 2.86, "V": 2.0, "O": -1.22}, "charges_of_unlike_sites_e": {"O1": -1.25, "O2": -1.2, "O3": -1.2, "O4": -1.21}, "mean_basin_volumes_Å3": {"Nb": 9.1, "V": 7.9, "O": 12.2}}, "structure": {"cell": {"a": 7.131, "b": 5.07, "c": 7.421, "beta": 100.64}, "sites": [["Nb", "4e", 0.1799, 0.2453, 0.3552], ["V", "4e", 0.3306, 0.7446, 0.1804], ["O", "4e", 0.0753, 0.5772, 0.1992], ["O", "4e", 0.1924, 0.0814, 0.0771], ["O", "4e", 0.3045, 0.5807, 0.9251], ["O", "4e", 0.4203, 0.0999, 0.8019]], "relaxed_in": "r²SCAN+U (U = 1 eV on V)", "starting_structure": "a calculated one from the Alexandria database"}, "ground_state": {"method": "r²SCAN+U", "program": "our DFT code", "energy_above_hull_meV_per_atom": 7, "magnetic_order": "ferromagnetic"}, "notes_on_the_results": {"notes": ["The remaining notes are on the crystal's structure and ground state.", "The crystal lies 7 meV per atom above another structure of this formula, one from OQMD in space group C2/m."]}, "run_times": {"this_property": ["Our DFT code, r²SCAN+U single point with Bader charges (24 atoms, 160 k-points, spin-polarised): 45 s on 16 vCPUs (AMD EPYC)."]}}